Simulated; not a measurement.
{"formula": "BiTiRuO6", "space_group": "P312", "property": "lattice thermal conductivity", "of": {"temperature_K": 600}, "method": {"name": "the phonons' Boltzmann equation with three-phonon, four-phonon and isotope scattering but none by spins, and wave-like tunnelling between branches, on forces from r²SCAN", "program": "The DFT code, phono3py 4.13 and FourPhonon 1.3, with our own scripts for the force constants", "known_error": "In our tests near 300 K, some in PBEsol, crystals that were too anharmonic for this method or had imaginary modes came out at 0.3 to 4 times the measured value."}, "notes": ["The crystal is taken as perfectly ordered, and any mixing of its elements on one kind of site, as in a solid solution, would usually lower the conductivity, and greatly if their masses differ widely.", "Wavevectors q are in the reciprocal axes of the conventional cell.", "The vibrations are calculated without spin–orbit coupling, which can shift them with such heavy atoms.", "The remaining notes are on the crystal's structure and ground state.", "With spin–orbit coupling a gap in r²SCAN is usually too narrow, so it needn't be nearer the real one than the gap without.", "The magnetic orders were compared without spin–orbit coupling, which is strong on Ru, and can change which is lowest.", "r²SCAN can choose the wrong magnetic order, or give one to a crystal that really has none."], "caution": "Some of these results are doubtful; see the notes after them.", "structure": {"cell": {"a": 5.147, "c": 4.957}, "sites": [["Bi", "1a", 0, 0, 0], ["Ti", "1d", "1/3", "2/3", 0.5], ["Ru", "1f", "2/3", "1/3", 0.5], ["O", "6l", 0.3692, 0.0012, 0.2837]], "relaxed_in": "r²SCAN", "starting_structure": "a calculated one, made by putting other elements into a structure from the Materials Project or the Crystallography Open Database and relaxing it with the learned potential PET-OMat"}, "values": {"conductivity_W_per_m_K": null}, "ground_state": {"method": "r²SCAN", "program": "dft", "energy_above_hull_meV_per_atom": 0, "magnetic_order": "antiferromagnetic"}, "notes_on_the_results": {"notes": ["The conductivity isn't settled, since at 600 K the calculated widths of its phonons are on average 8.1% of their frequencies, and we trust this perturbation theory only up to 8%. The fitted force constants give no imaginary phonon.", "The solution itself came to 1.66 W/(m K), as a mean over directions. That and the figures below may be far off, and count as no values. In our tests, crystals that were too anharmonic mostly came out at 0.4 to 0.9 times their measured conductivities, but CuI at 4 times. The force constants were fitted to the forces in 78 randomly displaced supercells, with Born charges found by perturbation theory with PBEsol+U, on the crystal as relaxed in that, with a U of 3.5 eV on Ru.", "By direction, the solution came to 1.81 W/(m K) in the plane of a and b, and 1.34 along c.", "The forces are those of the antiferromagnetic state that was calculated, at 0 K. Its spins then have less symmetry than the crystal, so the fit averages the force constants over their domains, and misses the harmonic forces by 1.8%. Heat that the spins carry is left out, and so is their scattering of phonons. That scattering would lower the lattice's part, above all where the spins are disordered. In our test at 300 K, MnF₂, MnO and MnTe, and NiO and Fe₂O₃ with a U, came out at 0.7 to 1.4 times their measured conductivities, but Cr₂O₃ at 3.4 times.", "The heat capacity is 3.06 MJ/(m³ K). In displacements as large as classical thermal motion's, the cubic forces are 22% of the harmonic ones. The strongest bonds set that figure, which says little of a loosely held atom. Over all the modes, most of which carry little heat, the phonons' widths are on average 8.1% of their frequencies. Four-phonon collisions make 25% of the scattering of those that carry the heat.", "Half of the heat is carried by phonons below 68 cm⁻¹, and nine tenths below 321, in a spectrum that reaches 674. Half is carried by free paths of over 1.9 nm, in modes that hold 2.0% of the heat capacity. Half is carried by phonons that are faster than 2.2 km/s, and half by those that live longer than 1.3 ps. These medians follow whichever modes still carry the heat, so more scattering can raise them.", "By frequency, in steps of 100 cm⁻¹ from zero, the shares of the heat are 60, 16, 12, 4, 4 and 4%, with 1% above 600. By branch, counted from the lowest at each wavevector, the first 6 carry 20, 16, 21, 6, 2 and 5%, and the other 21 together 31%.", "These are the 8 modes with the largest shares of the heat on this mesh of 1,331 wavevectors, each with its number of equivalent wavevectors, its frequency, speed and lifetime, and their joint share: branch 3 at q = (1/11, 0, 0), ×6, 42 cm⁻¹, 5.8 km/s, 6.7 ps, 7.1%; branch 1 at q = (1/11, 0, 1/11), ×12, 25 cm⁻¹, 2.6 km/s, 19 ps, 6.9%; branch 2 at q = (1/11, 0, 1/11), ×12, 28 cm⁻¹, 3.1 km/s, 7.8 ps, 4.1%; branch 3 at q = (1/11, 0, 1/11), ×12, 52 cm⁻¹, 5.0 km/s, 2.5 ps, 3.4%; branch 2 at q = (1/11, 0, 0), ×6, 24 cm⁻¹, 3.4 km/s, 7.9 ps, 2.8%; branch 3 at q = (0, 0, 1/11), ×2, 30 cm⁻¹, 4.8 km/s, 10 ps, 2.5%; branch 1 at q = (1/11, 0, 0), ×6, 17 cm⁻¹, 2.2 km/s, 14 ps, 2.0%; branch 1 at q = (1/11, 0, 2/11), ×12, 37 cm⁻¹, 2.4 km/s, 7.4 ps, 1.7%. The modes nearest Γ also stand for the longer waves that the mesh misses, so their shares, and those of the lowest frequencies, depend on the mesh. The four-phonon rates are sampled at random, so the lifetime and share of a mode that is scattered mostly that way can be far off.", "It would be 22% higher without four-phonon scattering, the same with one isotope of each element, and the same by relaxation times, which treat every collision as resisting the flow. Tunnelling between modes gives 42% of it, or 0.70 W/(m K), which is left out of the shares of the heat above. Our own correction for the longest sound waves, which phono3py's mesh samples poorly, gives 7% of the conductivity. In grains of 100 nm, whose walls scatter every phonon, it is 1.55 W/(m K), or 93% as much. That includes 0.70 W/(m K) of tunnelling, which was calculated again with the walls' scattering added to the modes' widths. Of the heat in those grains, tunnelling aside, half is carried below 81 cm⁻¹ and nine tenths below 378, and the lowest three branches carry 52%. With tunnelling, the conductivity within such a grain is 1.70 W/(m K) along a, 1.70 along b and 1.24 along c. Tunnelling isn't calculated again for the mean values without four-phonon scattering and with one isotope of each element, but is held at 0.70 W/(m K).", "By the fitted force constants, the lowest optical mode at Γ is 83 cm⁻¹, moving the atoms mostly along c, with 43% of its kinetic energy on Ru, 30% on Bi, 16% on O and 11% on Ti; and the lowest mode of the waves that double the cell, at L, is 46 cm⁻¹, moving the atoms mostly perpendicular to c, with 74% of its kinetic energy on Bi. A mode can be low because its atoms are heavy, so these shares needn't show which atom is held most loosely.", "At 600 K its phonons are strongly damped. Heat then also shifts their frequencies, which is left out, and can change the value by a third or more.", "A separate calculation of its harmonic spectrum, by frozen waves, found no imaginary mode at its own wavevectors.", "The remaining notes are on the crystal's structure and ground state.", "Without a U, the gap in r²SCAN of a compound with moments on an open d shell can be several times too narrow."]}, "run_times": {"this_property": ["Drawing of randomly displaced supercells: 1 s on 4 vCPUs (AMD EPYC).", "r²SCAN single point, 82 runs (spin-polarised): from 16 s (54 atoms, 2×2×2 k-mesh) to 98 s (90 atoms, 18 k-points) on 16 vCPUs (AMD EPYC), summing to 53 min.", "PBEsol+U single point (18 atoms, 45 k-points, spin-polarised): 23 s on 4 vCPUs (AMD EPYC).", "PBEsol+U single point, 2 runs (18 atoms, spin-polarised): 19 s (192 k-points) and 27 s (180 k-points) on 16 vCPUs (AMD EPYC).", "PBEsol+U relaxation (18 atoms, 96 k-points, spin-polarised, 5 steps): 15 s on 16 vCPUs (AMD EPYC).", "PBEsol+U single point with band energies, 2 runs (18 atoms, 180 k-points, spin-polarised): 28 s (bands at 32 k-points) and 37 s (bands at 184 k-points) on 16 vCPUs (AMD EPYC).", "PBEsol+U DFPT permittivity and Born charges with their ground state (18 atoms, 180 k-points, further k-points of its own for the field's response, spin-polarised): 3.4 min on 16 vCPUs (AMD EPYC).", "phono3py and FourPhonon, phonon Boltzmann transport with three-phonon scattering and randomly sampled four-phonon processes, after a fit of force constants to given forces (9 atoms, 1,331 three-phonon q-points): 5.0 min on 16 vCPUs (AMD EPYC).", "Together these used 17 vCPU-hours."]}}